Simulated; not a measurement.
{"formula": "KYSiS4", "space_group": "P2_1", "property": "large polarons", "method": {"name": "r²SCAN, by Fröhlich's model and Feynman's solution of it, from the band masses, the Born charges and the vibrations at Γ", "program": "dft", "known_error": "In our tests on six simple semiconductors and halides, the electrons' coupling lay within 20% of the value that follows from measurements in five (listed by Devreese, arXiv:cond-mat/0004497) and was half of it in CuCl (whose measured phonon we took from memory), and holes, edges of d or f bands and compounds of Pb, Bi or Po weren't tested."}, "notes": ["Masses are in electron masses, at the polar phonons' energy from each band edge, and α is the Fröhlich coupling. The model leaves out short-range forces, which can trap a carrier whatever its α.", "Here k is in the reciprocal vectors of the cell that is given.", "The remaining notes are on the crystal's structure and ground state.", "The gap in r²SCAN is typically 20 to 30% too narrow, by our tests."], "structure": {"cell": {"a": 6.408, "b": 6.622, "c": 8.594, "beta": 107.49}, "sites": [["K", "2a", 0.232, 0, 0.4353], ["Y", "2a", 0.2702, 0.0217, 0.9499], ["Si", "2a", 0.2785, 0.4846, 0.1751], ["S", "2a", 0.0791, 0.4311, 0.9324], ["S", "2a", 0.0816, 0.4856, 0.3308], ["S", "2a", 0.4759, 0.7489, 0.2018], ["S", "2a", 0.4814, 0.7526, 0.7783]], "relaxed_in": "r²SCAN", "starting_structure": "a calculated one from the Materials Project"}, "values": {"electron_frohlich_coupling": 3.45, "electron_polaron_binding_meV": 107, "electron_polaron_mass_m_e": 3.2, "hole_frohlich_coupling": null, "hole_polaron_binding_meV": null, "hole_polaron_mass_m_e": null, "mean_longitudinal_polar_phonon_meV": 30}, "ground_state": {"method": "r²SCAN", "program": "dft", "energy_above_hull_meV_per_atom": 0, "magnetic_order": "none"}, "notes_on_the_results": {"notes": ["ε∞ is 4.24 and ε₀ is 9.28, and 1/ε∞ − 1/ε₀, as a mean over directions, is 0.127. The longitudinal polar modes that screen most lie between 15 and 70 meV. One mean stands for them only roughly.", "Electrons, at a point near k = (0.44, 0, −0.14): the conductivity mass is 1.3, and α uses ⟨√m⟩² = 1.5. Summed over the polar modes, α is 3.45, and with a mean phonon of 29 meV the length √(ħ/2mω) is 9.3 Å. The polaron is bound by 107 meV, and its mass is 3.2. With the band's anisotropy, the coupling is taken to add to the polaron's mass as α = 3.87 would in a round band. By direction and band, the masses run from about 0.92 to 4.6 or more, so one mass stands for them only roughly. At the zone-boundary point k = (0.5, 0, −0.5) the conduction bands are within 0.05 eV of this edge, which a parabola with that conductivity mass wouldn't be, so the electrons' values are rough.", "Holes, at the zone-boundary point k = (0.5, 0, −0.5): the conductivity mass is 2.2, and α uses ⟨√m⟩² = 2.8. Summed over the polar modes, α is 4.70, and with a mean phonon of 30 meV the length √(ħ/2mω) is 6.7 Å. The polaron is bound by 151 meV, and its mass is 26. With the band's anisotropy, the coupling is taken to add to the polaron's mass as α = 6.75 would in a round band. By direction and band, the masses run from about 1.1 to 12 or more, so one mass stands for them only roughly. The polaron's mass is unsure, since at so strong a coupling it rises steeply with any error in α, and the carrier may trap itself. None of these numbers for the holes counts as a value, since in r²SCAN another valley at Γ, or a flat stretch of the band, lies within 0.05 eV of their edge, and the model leaves that out."]}, "run_times": {"this_property": ["r²SCAN DFPT Γ-point phonons, permittivity and Born charges with their ground state (14 atoms, 30 k-points, further k-points of its own for the field's response): 45 s on 16 vCPUs (AMD EPYC).", "r²SCAN single point with band energies, 2 runs (14 atoms, 30 k-points): 17 s (bands at 105 k-points) and 27 s (bands at 196 k-points) on 16 vCPUs (AMD EPYC).", "r²SCAN single point with band energies, 2 runs (14 atoms, 30 k-points, bands at 5 k-points): 9 to 11 s each on 4 vCPUs (AMD EPYC).", "Together these used 25 vCPU-minutes."]}}